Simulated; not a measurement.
{"material": "amorphous Zr₅₀N₃₅Ta₁₀Si₅", "nominal_atomic_percent": {"N": 35.0, "Si": 5.0, "Ta": 10.0, "Zr": 50.0}, "how_its_cells_were_made": "The learned potential PET-MAD-S 1.6 cooled 6 melts of about 100 atoms (starting temperature 4000 to 4400 K) at 90 to 260 K/ps, with its pressure corrected to DFT's, to 45% of their starting temperature, and then to 300 K in a few ps. VASP, in r²SCAN at one k-point, without spin, then relaxed each glass's atoms and volume at 0 K. Springs keep nitrogen atoms from pairing while a cell is hot, so a real melt might lose that nitrogen as gas. So fast a quench leaves more disorder than a real glass has, and the composition may really crystallise or unmix. A quench can leave far fewer Si–N bonds than a sputtered film has.", "cell": "Number 1 of 6. One cell's values scatter about the glass's.", "atoms_in_the_cell": {"N": 34, "Si": 5, "Ta": 10, "Zr": 49}, "structure": {"method": "A learned potential's quench, relaxed in r²SCAN by VASP.", "cubic_cell_side_angstrom": 11.566, "positions_angstrom": {"N": [[4.2, 9.08, 7.34], [10.83, 1.9, 4.45], [10.96, 3.48, 2.26], [0.96, 8.55, 2.05], [4.83, 3.08, 4.75], [3.36, 6.08, 4.3], [8.18, 3.87, 1.46], [10.81, 4.09, 10.92], [9.77, 9.45, 4.87], [8.6, 2.66, 10.25], [4.39, 7.91, 10.4], [3.63, 10.46, 4.44], [9.9, 7.02, 2.63], [8.1, 3.28, 7.03], [6.54, 5.4, 4.05], [0.73, 10.94, 3.48], [2.03, 11.47, 9.91], [5.63, 1.71, 1.86], [5.48, 6.21, 7.91], [2.26, 1.92, 4.59], [10.55, 1.47, 8.09], [3.0, 5.24, 1.66], [1.19, 9.51, 6.16], [4.34, 9.6, 1.33], [1.67, 2.75, 7.24], [6.52, 7.65, 2.55], [8.03, 7.8, 7.98], [2.45, 2.56, 1.86], [8.38, 1.0, 4.54], [7.02, 10.29, 1.7], [5.31, 1.51, 7.44], [6.0, 0.03, 4.55], [9.71, 10.04, 9.15], [10.27, 0.11, 11.39]], "Si": [[10.93, 5.42, 6.91], [8.33, 7.49, 11.47], [6.65, 11.55, 9.93], [2.45, 3.51, 10.24], [1.09, 7.94, 9.99]], "Ta": [[7.85, 9.84, 8.26], [9.22, 2.76, 3.28], [2.05, 4.58, 7.92], [0.29, 5.49, 9.89], [1.63, 5.88, 5.43], [6.69, 7.37, 4.64], [5.1, 9.55, 9.25], [7.28, 0.47, 2.87], [6.05, 8.06, 7.1], [1.96, 6.8, 2.7]], "Zr": [[3.08, 6.24, 11.27], [11.07, 7.53, 0.92], [5.27, 11.43, 0.71], [0.03, 10.39, 10.14], [4.92, 11.01, 6.41], [6.58, 1.96, 5.62], [6.91, 2.56, 8.67], [9.83, 7.81, 9.27], [10.97, 5.39, 3.51], [10.72, 10.38, 7.08], [10.19, 11.39, 4.0], [9.9, 3.53, 8.66], [3.49, 7.22, 8.41], [2.98, 9.67, 11.08], [2.09, 1.05, 0.22], [3.62, 2.41, 6.44], [0.65, 7.76, 7.29], [8.32, 4.64, 5.3], [1.0, 4.18, 1.01], [0.19, 8.79, 4.26], [4.89, 4.65, 9.26], [4.17, 3.35, 0.81], [0.99, 1.44, 8.61], [5.47, 9.69, 3.34], [0.8, 1.65, 2.9], [11.36, 10.63, 1.44], [6.27, 3.5, 3.05], [4.81, 6.18, 2.65], [2.58, 9.93, 2.55], [2.97, 3.88, 3.62], [3.31, 8.35, 5.31], [10.21, 2.21, 0.49], [7.81, 10.45, 5.42], [4.14, 0.97, 9.37], [7.63, 5.69, 8.01], [1.84, 11.38, 5.25], [5.71, 8.2, 0.54], [9.56, 1.69, 6.21], [4.87, 5.32, 5.83], [7.21, 2.3, 0.35], [4.25, 1.1, 3.58], [8.52, 8.89, 2.78], [9.25, 0.66, 9.52], [8.09, 5.9, 2.33], [9.22, 7.71, 6.06], [8.44, 10.25, 0.05], [0.58, 3.17, 5.57], [2.35, 10.21, 8.06], [8.73, 4.82, 10.99]]}}, "density": {"method": "The volume that VASP's r²SCAN gave after the learned potential's quench.", "known_error": "Against 31 measured amorphous metals it was 3% high on average, and its root-mean-square error in a change was 9%.", "g_per_cm3": 7.4}, "resistivity": {"method": "Calculated by the Kubo–Greenwood formula, in r²SCAN without spin, by our plane-wave PAW DFT code, at 500 eV on a shifted 3×3×3 mesh. The formula's delta function is broadened to a half-width of 0.1 eV at 1/e of its height. The conductivity is averaged over the axes. The structure is VASP's relaxed one, with no thermal motion, so the temperature enters only by the Fermi function. Spin–orbit coupling, localisation beyond the cell, and a real sample's impurities, voids and surfaces are left out.", "known_error": "It narrowly missed our bar on 93 measured amorphous metals with under 40% of Mn, Fe and Co. It was about 10% low on average, and the root-mean-square error of the logarithm was 26% (32% among films), against 53% for one constant. By a split made afterwards, the 71 that are based on transition metals give 21% against 28%, with 83% of clearly different pairs in the right order, where our bar is 85%. All ten that measure over 300 µΩ cm came out at 0.4 to 0.7 of that. Only one of the 93 held nitrogen, and none was a boride or phosphide of an early transition metal.", "cautions": ["Some of these results are doubtful; see the notes after them."], "at_300_k_microohm_cm": 290.0, "at_other_broadenings_microohm_cm": {"0.05 eV": 354.0, "0.2 eV": 261.0, "0.4 eV": 255.0}, "notes_on_the_results": {"cautions": ["In this cell, the program found no broadening at which the conductivity is level at 300 K.", "Halving or doubling the broadening changes it by over a fifth, so it isn't converged.", "The ten checked alloys that were calculated at over 200 µΩ cm came out at 0.5 to 1.4 of their measured values, and mostly too low."]}}, "density_of_states": {"method": "Our sums over the same levels, in r²SCAN without spin, by our plane-wave PAW DFT code, each broadened by exp(−x²/s²) with s = 0.15 eV, and counting both spins.", "known_error": "It wasn't checked against measurements. A measured Sommerfeld coefficient is larger than the bare one, by the electrons' coupling to vibrations and spins.", "at_the_fermi_level_per_ev_and_atom": 0.44}, "run_times": ["r²SCAN ground state and Kubo–Greenwood sums in our DFT code (98 atoms): 162 s on 16 vCPUs (AMD EPYC)."]}